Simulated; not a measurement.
{"material": "amorphous SiO₂/largely crystalline HfO₂ with an oxide layer of 50% Gd and 50% Y", "family": "dipole layers between amorphous silica and largely crystalline hafnia", "design": {"dopant": "Y", "codopant": "Gd", "share": 50}, "added_cations_1e14_per_cm2": {"Gd": 3.63, "Y": 3.63}, "method": "Learned potentials made this structure. NEP89 quenched the two films, and PET-MAD relaxed them, and then, with every mass set to 25 u, melted the middle of the stack at 5000 K, held it at 3200 K for 4.5 ps, cooled it to 1400 K in 9 ps and then to 100 K, and relaxed it. r²SCAN in VASP at 420 eV (PAW, Γ point, dipole correction) then relaxed it for up to 12 steps, towards 0.12 eV/Å. Atoms tagged 0 stayed where the potentials put them, and those tagged 2 moved as one body. A threshold shift is the vacuum step of a blank, which is the same stack with a layer of HfO₂, less this stack's. The learned potential is poor for open 4f shells, so it melted Y in place of Gd, and only the DFT relaxation tells the two apart. There Gd is trivalent, with its 4f electrons held in the core, so their levels are left out of the gap. Our DFT code has no PAW file of Eu, Gd or Yb with 4f in the core, so VASP calculated these cells. The undoped ones are our DFT code's.", "check_against_measurements": "This method missed its check: for six elements, differences between mean shifts were 0.32 V off, where 0.25 was allowed and predicting no change gives 0.44. That supports a large change's direction, and not its size. The other quantities are unchecked. Measured with Gd alone, in other stacks: about −0.35 V from a cap of unknown dose, though +0.11 V without the gate's silicon overlayer (Caraveo-Frescas et al., Applied Physics Letters, 2012). Measured with Y alone, in other stacks: −0.14 V for 0.1 nm of its oxide, and −0.22 V for 0.7 nm (Zheng et al., IEEE Transactions on Electron Devices, 2022).", "limits": "There is no silicon channel, gate metal or fixed charge, and the layer was put at the interface by hand. The potentials have no explicit long-range electrostatics. PET-MAD's energies favour large dipoles more than r²SCAN's do, so it probably exaggerates differences between layers. The slab's free faces can set its gap. The melt's height is fixed by an assumed volume for each oxide, which the added thickness mostly repeats.", "note": "This is one small glass. Its step scatters from glass to glass by 0.6 to 1.2 V, depending on the layer, so only the mean of many is a prediction. A state's shares are of its weight inside VASP's PAW spheres, and another division would give other shares.", "zero_of_the_shifts": "The blank only adds HfO₂ to HfO₂, which should shift nothing, yet its vacuum step lies 0.26 ± 0.05 V from that of the stack with no layer, for an unknown cause. So the zero of these shifts is unsure by about that much, and those from the blank were mostly more negative than the measured ones.", "threshold_shift_of_all_cells_V": {"mean": -0.5, "standard_error": 0.072, "cells": 128, "mean_from_the_stack_with_no_layer": -0.236}, "r2SCAN": {"vacuum_step_hafnia_less_silica_eV": -2.586, "slab_gap_eV": 3.758, "highest_filled_state_shares": {"O": 0.98, "Si": 0.0, "Hf": 0.0, "Y": 0.0, "Gd": 0.02}, "lowest_empty_state_shares": {"O": 0.14, "Si": 0.0, "Hf": 0.86, "Y": 0.0, "Gd": 0.0}, "threshold_shift_V": 0.96, "largest_force_left_eV_per_angstrom": 0.139, "dopants": {"Gd": {"effective_coordination_number": 5.23, "oxygen_bond_angstrom": 2.284, "share_of_its_oxygens_on_Si": 0.45, "share_of_its_oxygens_on_Hf": 0.65}, "Y": {"effective_coordination_number": 6.07, "oxygen_bond_angstrom": 2.301, "share_of_its_oxygens_on_Si": 0.42, "share_of_its_oxygens_on_Hf": 0.71}}, "Si_O_Si_bridges": 40, "oxygens_on_one_Si": 16, "O_O_bonds": 0}, "structure_from_the_learned_potentials": {"cell_angstrom": [10.5, 10.5, 29.0], "elements": "O Si O O O O O O O O O O O Si Si Si O O Si Si O O O O Si Si O Si Si O Si O Si O O O O Si O Si Si O O O Si O O O O O Si O O O O O O O Si O Si O Si O O Si Si Si Si O O O O Hf O O O Hf O O O Hf O O Hf O O Hf Hf O O Hf O O O O Hf O O O O Hf Hf O Hf O Hf Hf O Hf O O O Hf O O Hf O O Hf O O O Hf Hf O Hf O O O O Hf Hf O O Hf O O O O O Hf O O O Y O O Gd O O Y O O O O O Gd O Y Gd O Gd Y", "tags": "10011000111011110011001000001110011011000111110101101001111000011100110012112122211122112221111112212122222121121222112122112111221221122111222111111111111111111111", "positions_angstrom": [[4.631, 0.762, 12.984], [8.002, 7.991, 5.921], [7.133, 3.147, 7.292], [7.887, 6.47, 9.31], [2.649, 5.528, 10.899], [8.863, 3.274, 5.384], [6.727, 7.056, 5.534], [1.797, 2.548, 8.371], [7.425, 9.833, 12.174], [2.279, 6.699, 13.199], [5.064, 5.818, 9.924], [3.029, 1.208, 6.457], [2.599, 1.187, 14.298], [3.102, 0.186, 13.124], [10.342, 3.452, 11.692], [2.458, 7.957, 14.201], [7.755, 9.486, 5.259], [6.931, 1.698, 5.035], [7.852, 6.8, 13.758], [5.4, 0.677, 16.664], [6.109, 5.636, 7.667], [7.339, 0.576, 7.395], [8.74, 3.619, 11.862], [2.779, 5.827, 8.272], [5.842, 5.8, 6.08], [6.678, 1.872, 8.162], [9.803, 2.257, 7.84], [6.895, 0.259, 5.836], [4.574, 8.973, 9.381], [3.21, 4.202, 13.218], [2.248, 5.238, 12.449], [10.271, 7.116, 8.052], [10.006, 3.238, 6.521], [2.08, 0.127, 11.888], [8.684, 6.88, 15.156], [5.298, 10.439, 5.839], [7.711, 5.159, 13.639], [7.76, 3.568, 13.154], [10.113, 4.796, 6.967], [2.876, 5.554, 6.673], [8.895, 7.682, 8.71], [7.054, 1.948, 9.693], [0.273, 1.98, 12.266], [4.915, 10.032, 10.515], [8.73, 8.966, 11.653], [0.118, 3.466, 10.102], [8.03, 8.326, 7.505], [6.434, 7.526, 13.908], [1.516, 6.285, 6.088], [4.935, 9.61, 16.564], [0.548, 0.562, 11.518], [4.183, 9.732, 8.004], [3.529, 9.123, 13.593], [0.881, 2.665, 5.872], [4.234, 6.1, 5.949], [8.977, 8.64, 10.048], [1.148, 8.804, 14.451], [3.416, 7.878, 9.808], [3.472, 6.248, 9.712], [3.01, 3.944, 6.479], [10.464, 6.344, 6.628], [6.355, 4.455, 5.264], [4.367, 0.51, 7.042], [0.707, 4.621, 12.423], [0.398, 0.856, 9.917], [6.274, 6.488, 9.022], [2.219, 2.569, 6.791], [7.271, 3.165, 5.679], [0.371, 2.252, 9.068], [5.869, 8.054, 8.996], [9.401, 7.14, 5.622], [5.075, 1.674, 7.945], [5.624, 6.998, 17.958], [9.245, 10.09, 23.537], [0.564, 7.248, 20.319], [6.287, 1.164, 17.96], [5.744, 8.627, 22.144], [9.224, 6.0, 19.763], [2.244, 0.85, 21.957], [2.245, 3.375, 22.146], [7.495, 0.884, 23.913], [0.347, 3.287, 18.447], [3.843, 7.19, 20.141], [7.659, 4.691, 19.935], [7.494, 7.508, 22.434], [3.993, 6.134, 23.905], [9.467, 7.514, 18.22], [3.75, 3.281, 17.998], [2.245, 10.092, 23.539], [3.996, 8.942, 23.965], [9.243, 0.844, 21.954], [4.089, 8.238, 18.182], [7.738, 9.974, 19.776], [8.023, 9.815, 16.584], [5.64, 3.821, 18.379], [7.471, 1.997, 20.287], [8.324, 1.359, 15.971], [3.995, 0.884, 23.909], [2.245, 8.625, 22.146], [7.576, 7.236, 20.23], [5.745, 6.101, 21.952], [2.211, 5.763, 19.854], [3.994, 2.259, 22.438], [9.244, 3.37, 22.149], [5.745, 4.843, 23.534], [7.492, 3.694, 23.964], [3.993, 7.51, 22.435], [2.147, 0.734, 19.828], [7.494, 8.942, 23.96], [5.92, 0.565, 19.897], [4.046, 1.556, 20.049], [0.496, 3.691, 23.964], [8.58, 2.802, 14.323], [5.746, 10.093, 23.537], [9.246, 8.621, 22.146], [0.492, 6.132, 23.914], [9.234, 0.701, 19.914], [1.994, 4.505, 18.008], [9.248, 6.094, 21.953], [0.756, 8.488, 18.645], [2.239, 6.098, 21.955], [3.995, 3.693, 23.963], [0.418, 4.73, 19.982], [2.39, 5.722, 16.33], [0.494, 7.505, 22.439], [3.696, 4.451, 19.821], [7.543, 3.264, 18.521], [2.638, 9.567, 18.875], [0.495, 8.941, 23.965], [7.494, 6.135, 23.905], [9.152, 1.777, 18.205], [2.244, 4.842, 23.537], [7.493, 2.257, 22.439], [0.696, 5.646, 15.573], [0.601, 9.634, 17.058], [0.495, 2.256, 22.438], [5.744, 3.376, 22.143], [0.163, 2.895, 16.419], [3.734, 4.208, 16.157], [0.346, 10.011, 19.902], [5.747, 0.85, 21.957], [9.245, 4.842, 23.537], [0.492, 0.882, 23.909], [0.468, 2.051, 20.253], [7.632, 3.223, 16.543], [5.66, 5.673, 19.775], [4.165, 1.715, 16.585], [2.235, 7.031, 18.072], [6.208, 0.995, 11.338], [10.043, 9.888, 11.992], [6.306, 2.915, 12.909], [5.744, 9.441, 14.158], [8.715, 7.586, 12.573], [5.335, 9.344, 19.235], [3.206, 7.417, 15.566], [9.262, 4.605, 18.039], [6.314, 0.932, 15.298], [4.381, 2.821, 14.3], [2.012, 1.901, 18.175], [9.778, 8.807, 15.537], [1.234, 1.026, 15.993], [9.85, 0.509, 15.081], [7.359, 8.439, 18.264], [9.279, 4.602, 15.69]]}, "structure_after_r2SCAN": {"cell_angstrom": [10.5, 10.5, 29.0], "elements": "O Si O O O O O O O O O O O Si Si Si O O Si Si O O O O Si Si O Si Si O Si O Si O O O O Si O Si Si O O O Si O O O O O Si O O O O O O O Si O Si O Si O O Si Si Si Si O O O O Hf O O O Hf O O O Hf O O Hf O O Hf Hf O O Hf O O O O Hf O O O O Hf Hf O Hf O Hf Hf O Hf O O O Hf O O Hf O O Hf O O O Hf Hf O Hf O O O O Hf Hf O O Hf O O O O O Hf O O O Y O O Gd O O Y O O O O O Gd O Y Gd O Gd Y", "tags": "10011000111011110011001000001110011011000111110101101001111000011100110012112122211122112221111112212122222121121222112122112111221221122111222111111111111111111111", "positions_angstrom": [[4.666, 0.789, 12.874], [8.002, 7.991, 5.921], [7.133, 3.147, 7.292], [7.885, 6.482, 9.328], [2.602, 5.624, 10.895], [8.863, 3.274, 5.384], [6.727, 7.056, 5.534], [1.797, 2.548, 8.371], [7.476, 9.837, 12.169], [2.334, 6.68, 13.301], [5.052, 5.825, 9.928], [3.029, 1.208, 6.457], [2.637, 1.154, 14.17], [3.173, 0.159, 13.008], [10.371, 3.491, 11.638], [2.588, 8.035, 14.16], [7.755, 9.486, 5.259], [6.931, 1.698, 5.035], [7.802, 6.806, 13.732], [5.364, 0.724, 16.432], [6.109, 5.636, 7.667], [7.339, 0.576, 7.395], [8.759, 3.647, 11.718], [2.779, 5.827, 8.272], [5.842, 5.8, 6.08], [6.678, 1.872, 8.162], [9.803, 2.257, 7.84], [6.895, 0.259, 5.836], [4.587, 8.972, 9.364], [3.173, 4.198, 13.124], [2.224, 5.275, 12.423], [10.271, 7.116, 8.052], [10.006, 3.238, 6.521], [2.116, 0.108, 11.795], [8.543, 6.909, 15.177], [5.298, 10.439, 5.839], [7.797, 5.181, 13.525], [7.752, 3.616, 12.979], [10.113, 4.796, 6.967], [2.876, 5.554, 6.673], [8.895, 7.682, 8.71], [7.12, 2.0, 9.664], [0.322, 2.024, 12.226], [4.954, 10.026, 10.496], [8.79, 8.994, 11.647], [0.184, 3.5, 10.065], [8.03, 8.326, 7.505], [6.362, 7.468, 13.715], [1.516, 6.285, 6.088], [4.939, 9.652, 16.286], [0.586, 0.593, 11.491], [4.183, 9.732, 8.004], [3.659, 9.109, 13.465], [0.881, 2.665, 5.872], [4.234, 6.1, 5.949], [9.01, 8.624, 10.069], [1.316, 8.958, 14.381], [3.42, 7.9, 9.793], [3.467, 6.272, 9.697], [3.01, 3.944, 6.479], [10.464, 6.344, 6.628], [6.355, 4.455, 5.264], [4.367, 0.51, 7.042], [0.669, 4.688, 12.407], [0.367, 0.864, 9.901], [6.271, 6.481, 9.022], [2.219, 2.569, 6.791], [7.271, 3.165, 5.679], [0.373, 2.26, 9.052], [5.872, 8.047, 8.977], [9.401, 7.14, 5.622], [5.075, 1.674, 7.945], [5.539, 6.983, 17.62], [9.206, 10.056, 23.209], [0.531, 7.241, 20.024], [6.335, 1.146, 17.685], [5.705, 8.593, 21.816], [9.164, 5.977, 19.48], [2.205, 0.816, 21.629], [2.206, 3.341, 21.817], [7.456, 0.85, 23.585], [0.31, 3.298, 18.192], [3.786, 7.19, 19.837], [7.605, 4.664, 19.66], [7.454, 7.474, 22.105], [3.954, 6.101, 23.577], [9.404, 7.442, 18.002], [3.7, 3.288, 17.803], [2.206, 10.058, 23.21], [3.957, 8.909, 23.637], [9.204, 0.81, 21.626], [4.011, 8.237, 17.777], [7.725, 9.939, 19.339], [7.784, 9.739, 15.87], [5.603, 3.78, 18.138], [7.463, 1.94, 19.99], [8.263, 1.408, 15.664], [3.956, 0.85, 23.58], [2.206, 8.591, 21.818], [7.504, 7.208, 19.923], [5.706, 6.067, 21.624], [2.16, 5.778, 19.56], [3.955, 2.226, 22.11], [9.205, 3.336, 21.821], [5.706, 4.81, 23.206], [7.452, 3.66, 23.636], [3.954, 7.477, 22.107], [2.108, 0.691, 19.51], [7.454, 8.908, 23.632], [5.905, 0.489, 19.584], [4.016, 1.512, 19.725], [0.457, 3.657, 23.636], [8.556, 2.784, 14.114], [5.706, 10.059, 23.209], [9.207, 8.588, 21.818], [0.453, 6.098, 23.586], [9.212, 0.656, 19.592], [1.942, 4.52, 17.747], [9.209, 6.06, 21.625], [0.67, 8.455, 18.329], [2.2, 6.065, 21.627], [3.956, 3.66, 23.635], [0.381, 4.724, 19.716], [2.36, 5.725, 16.1], [0.455, 7.471, 22.111], [3.646, 4.458, 19.561], [7.494, 3.237, 18.264], [2.55, 9.592, 18.416], [0.456, 8.907, 23.637], [7.455, 6.101, 23.577], [9.127, 1.744, 17.891], [2.205, 4.809, 23.209], [7.454, 2.223, 22.111], [0.647, 5.769, 15.392], [0.26, 9.598, 16.811], [0.456, 2.222, 22.11], [5.705, 3.343, 21.815], [0.179, 2.95, 16.171], [3.727, 4.229, 15.987], [0.332, 9.983, 19.606], [5.708, 0.817, 21.628], [9.206, 4.808, 23.209], [0.453, 0.848, 23.581], [0.413, 2.017, 19.959], [7.603, 3.25, 16.298], [5.621, 5.688, 19.457], [4.098, 1.709, 16.472], [2.157, 7.022, 17.808], [6.254, 1.02, 11.28], [10.087, 9.92, 12.017], [6.283, 3.02, 12.745], [5.932, 9.473, 14.06], [8.818, 7.698, 12.71], [5.25, 9.34, 18.875], [3.266, 7.522, 15.582], [9.219, 4.577, 17.807], [6.213, 1.125, 15.069], [4.404, 2.822, 14.183], [1.95, 1.922, 17.946], [9.739, 8.86, 15.01], [1.214, 0.973, 15.81], [9.821, 0.576, 14.823], [7.323, 8.379, 17.795], [9.287, 4.628, 15.503]]}, "run_times": ["melt and quench of 2 cells with the learned potential PET-MAD, 64 runs (164 atoms): 1,919 to 4,267 s each on 4 vCPUs (AMD EPYC, Intel Xeon).", "r²SCAN relaxation in VASP, 128 runs (164 atoms): 941 to 3,904 s each on 16 vCPUs (AMD EPYC, Intel Xeon).", "HSE06 single point in VASP, 4 runs (164 atoms): 1,253 to 2,311 s each on 16 vCPUs (AMD EPYC, Intel Xeon)."]}